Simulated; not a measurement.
{"material": "amorphous SiO₂/largely crystalline HfO₂ with an oxide layer of 75% Ti and 25% Hg", "family": "dipole layers between amorphous silica and largely crystalline hafnia", "design": {"dopant": "Ti", "codopant": "Hg", "share": 25}, "added_cations_1e14_per_cm2": {"Hg": 1.81, "Ti": 5.44}, "method": "Learned potentials made this structure. NEP89 quenched the two films, and PET-MAD relaxed them, and then, with every mass set to 25 u, melted the middle of the stack at 5000 K, held it at 3200 K for 4.5 ps, cooled it to 1400 K in 9 ps and then to 100 K, and relaxed it. r²SCAN at 500 eV (PAW, Γ point, dipole correction) then relaxed it for up to 12 steps, towards 0.12 eV/Å. Atoms tagged 0 stayed where the potentials put them, and those tagged 2 moved as one body. The undoped stacks' and crystalline oxides' values were calculated beforehand in the DFT code, with the same PAW files. A threshold shift is the vacuum step of a blank, which is the same stack with a layer of HfO₂, less this stack's.", "check_against_measurements": "This method missed its check: for six elements, differences between mean shifts were 0.32 V off, where 0.25 was allowed and predicting no change gives 0.44. That supports a large change's direction, and not its size. The other quantities are unchecked. No measured shift was compared for Hg. Measured with Ti alone, in other stacks: about +0.25 V for 1 nm of its oxide (Maeng et al., Applied Physics Letters 96, 082905, 2010).", "limits": "There is no silicon channel, gate metal or fixed charge, and the layer was put at the interface by hand. The potentials have no explicit long-range electrostatics. PET-MAD's energies favour large dipoles more than r²SCAN's do, so it probably exaggerates differences between layers. The slab's free faces can set its gap. The melt's height is fixed by an assumed volume for each oxide, which the added thickness mostly repeats.", "note": "This is one small glass. Its step scatters from glass to glass by 0.6 to 1.2 V, depending on the layer, so only the mean of many is a prediction. A state's shares are as the DFT code divides it among the atoms, and another division would give other shares.", "zero_of_the_shifts": "The blank only adds HfO₂ to HfO₂, which should shift nothing, yet its vacuum step lies 0.26 ± 0.05 V from that of the stack with no layer, for an unknown cause. So the zero of these shifts is unsure by about that much, and those from the blank were mostly more negative than the measured ones.", "threshold_shift_of_all_cells_V": {"mean": -0.39, "standard_error": 0.068, "cells": 112, "mean_from_the_stack_with_no_layer": -0.12}, "r2SCAN": {"vacuum_step_hafnia_less_silica_eV": -0.299, "slab_gap_eV": 3.068, "highest_filled_state_shares": {"O": 0.94, "Si": 0.0, "Hf": 0.06, "Ti": 0.0, "Hg": 0.0}, "lowest_empty_state_shares": {"O": 0.2, "Si": 0.02, "Hf": 0.01, "Ti": 0.77, "Hg": 0.0}, "threshold_shift_V": -0.155, "largest_force_left_eV_per_angstrom": 0.147, "dopants": {"Hg": {"effective_coordination_number": 2.1, "oxygen_bond_angstrom": 2.033, "share_of_its_oxygens_on_Si": 0.5, "share_of_its_oxygens_on_Hf": 0.5}, "Ti": {"effective_coordination_number": 4.13, "oxygen_bond_angstrom": 1.855, "share_of_its_oxygens_on_Si": 0.25, "share_of_its_oxygens_on_Hf": 0.75}}, "Si_O_Si_bridges": 43, "oxygens_on_one_Si": 10, "O_O_bonds": 0}, "structure_from_the_learned_potentials": {"cell_angstrom": [10.5, 10.5, 29.0], "elements": "O O Si Si Si O O O Si O O Si O O Si O Si O Si Si O O O O O Si O Si O O O O Si O Si Si O O Si O O O O Si O O O O O O Si O O Si O O O O O O Si O Si O Si Si O O O Si Si O O O O O O O Hf O O Hf O Hf O Hf Hf O Hf O Hf Hf O O Hf O O O Hf O O O O O O Hf O O Hf O O Hf O O Hf O Hf O Hf O Hf Hf Hf O Hf O Hf O O O Hf O O O O O O O O O Hf O O Hf Ti O Ti Hg O Ti O Ti Ti O Hg O O O O O O O O O Ti O", "tags": "1110001110011001101110100001111000000010001001111010111100111110101110002211112111212211122112112221222112211121111121111221221112121211221111121111111111111111111111", "positions_angstrom": [[4.127, 9.708, 10.671], [9.626, 0.107, 10.81], [0.642, 6.255, 10.872], [5.177, 0.056, 6.778], [10.236, 8.836, 7.164], [8.065, 0.122, 8.477], [0.169, 2.261, 12.104], [1.832, 0.297, 10.491], [6.695, 0.598, 12.372], [1.141, 4.42, 7.557], [4.697, 5.555, 5.597], [0.182, 3.19, 10.726], [8.122, 1.35, 12.524], [2.021, 5.082, 5.192], [1.091, 3.98, 5.991], [9.79, 8.134, 16.603], [2.539, 8.892, 14.104], [6.965, 6.523, 6.74], [8.965, 9.851, 9.568], [4.812, 5.178, 9.29], [1.176, 6.4, 9.337], [5.476, 10.496, 8.341], [8.135, 6.57, 9.164], [4.266, 1.364, 6.379], [8.49, 2.088, 6.748], [3.159, 6.142, 5.723], [2.283, 10.496, 5.407], [4.999, 0.331, 9.853], [0.076, 4.737, 10.993], [1.483, 2.796, 9.83], [5.134, 6.735, 9.724], [9.384, 10.019, 6.368], [2.674, 8.983, 5.921], [4.204, 9.258, 6.498], [2.622, 1.268, 6.391], [8.585, 3.684, 6.404], [8.774, 4.814, 7.585], [2.877, 6.382, 7.31], [2.313, 1.453, 9.481], [6.706, 0.15, 6.171], [2.934, 7.616, 5.039], [1.292, 8.655, 6.752], [1.063, 1.414, 16.428], [8.154, 0.487, 6.899], [1.854, 2.555, 5.812], [7.952, 8.818, 10.288], [3.254, 4.75, 9.24], [7.884, 0.051, 17.498], [6.23, 0.785, 10.797], [9.471, 7.399, 6.971], [1.949, 0.111, 16.564], [7.084, 4.106, 5.813], [7.245, 6.612, 11.567], [9.33, 1.51, 11.504], [3.376, 0.836, 12.641], [1.808, 7.668, 14.82], [10.009, 3.853, 5.558], [5.543, 4.683, 7.961], [2.063, 9.138, 12.563], [9.841, 7.195, 11.117], [8.332, 7.286, 10.574], [4.179, 8.951, 13.989], [2.844, 10.204, 11.62], [2.164, 1.002, 7.951], [5.691, 6.25, 11.212], [2.068, 5.464, 8.373], [9.233, 2.59, 10.237], [3.947, 1.663, 9.764], [5.471, 4.647, 10.731], [8.352, 6.4, 7.603], [6.032, 5.204, 6.487], [10.206, 9.215, 8.744], [9.362, 3.332, 22.316], [1.856, 10.193, 21.698], [10.054, 1.842, 20.375], [6.37, 7.212, 14.893], [2.815, 8.428, 20.206], [7.723, 3.297, 17.743], [3.298, 8.593, 22.146], [7.772, 4.29, 20.322], [0.112, 8.654, 19.723], [6.022, 6.807, 16.839], [9.94, 8.677, 23.961], [5.899, 3.696, 21.127], [1.887, 1.598, 23.622], [3.068, 1.557, 21.96], [8.673, 1.661, 18.559], [4.952, 5.631, 21.184], [4.413, 3.91, 15.08], [4.116, 3.375, 22.112], [8.673, 1.414, 22.112], [0.583, 0.081, 20.141], [7.034, 8.25, 17.852], [6.797, 4.749, 22.857], [6.01, 0.107, 21.042], [4.761, 8.546, 16.803], [9.753, 7.027, 22.075], [7.199, 7.74, 23.888], [5.924, 6.613, 22.936], [2.155, 1.63, 20.006], [9.867, 10.168, 21.821], [1.491, 3.549, 21.823], [1.968, 8.645, 23.776], [6.737, 2.151, 22.097], [6.393, 3.723, 15.068], [0.613, 6.919, 23.536], [1.71, 6.809, 21.838], [4.724, 1.608, 20.43], [6.246, 7.646, 19.9], [0.521, 5.524, 16.344], [1.879, 5.024, 23.846], [3.97, 1.988, 18.631], [2.39, 3.489, 18.015], [4.579, 6.966, 18.688], [8.99, 8.838, 18.307], [10.11, 0.171, 18.392], [8.706, 5.237, 22.077], [2.323, 5.129, 20.07], [0.955, 3.442, 19.781], [2.239, 3.934, 15.038], [0.746, 6.762, 19.929], [3.01, 5.17, 22.137], [0.498, 3.381, 23.517], [4.458, 5.358, 16.553], [8.369, 8.536, 22.482], [9.882, 1.416, 23.804], [3.382, 8.644, 18.298], [10.257, 5.011, 20.394], [9.371, 6.683, 18.812], [7.366, 10.33, 22.48], [3.589, 5.218, 18.466], [9.903, 5.207, 23.857], [9.486, 3.309, 15.407], [5.383, 8.385, 21.699], [7.405, 6.83, 21.465], [6.731, 5.952, 18.77], [3.928, 6.76, 23.198], [4.294, 0.017, 22.384], [10.202, 3.298, 18.203], [4.913, 6.947, 12.41], [0.726, 3.44, 16.339], [5.579, 1.266, 17.807], [7.795, 8.94, 20.234], [0.674, 10.266, 23.41], [5.756, 8.13, 13.532], [4.048, 1.994, 15.508], [8.303, 5.118, 18.677], [4.142, 2.844, 11.931], [7.858, 5.617, 16.643], [4.509, 0.61, 14.493], [3.11, 0.302, 17.731], [6.071, 10.093, 17.299], [0.835, 7.269, 16.458], [5.232, 9.525, 19.286], [1.862, 5.275, 13.555], [1.649, 9.09, 17.108], [1.795, 6.469, 11.941], [4.263, 4.446, 13.225], [1.946, 6.848, 18.143], [5.716, 1.448, 13.321], [5.819, 10.422, 15.49], [6.702, 9.534, 12.787], [2.5, 10.285, 15.025], [7.609, 1.106, 20.073], [7.883, 3.921, 16.0], [4.826, 3.816, 19.125]]}, "structure_after_r2SCAN": {"cell_angstrom": [10.5, 10.5, 29.0], "elements": "O O Si Si Si O O O Si O O Si O O Si O Si O Si Si O O O O O Si O Si O O O O Si O Si Si O O Si O O O O Si O O O O O O Si O O Si O O O O O O Si O Si O Si Si O O O Si Si O O O O O O O Hf O O Hf O Hf O Hf Hf O Hf O Hf Hf O O Hf O O O Hf O O O O O O Hf O O Hf O O Hf O O Hf O Hf O Hf O Hf Hf Hf O Hf O Hf O O O Hf O O O O O O O O O Hf O O Hf Ti O Ti Hg O Ti O Ti Ti O Hg O O O O O O O O O Ti O", "tags": "1110001110011001101110100001111000000010001001111010111100111110101110002211112111212211122112112221222112211121111121111221221112121211221111121111111111111111111111", "positions_angstrom": [[4.268, 9.952, 10.88], [9.625, 0.362, 10.668], [0.794, 6.319, 10.966], [5.177, 0.056, 6.778], [10.236, 8.836, 7.164], [8.065, 0.122, 8.477], [0.328, 2.2, 12.175], [1.915, 0.3, 10.45], [6.788, 0.742, 12.306], [1.141, 4.42, 7.557], [4.697, 5.555, 5.597], [0.455, 3.266, 10.921], [8.186, 1.534, 12.504], [2.021, 5.082, 5.192], [1.091, 3.98, 5.991], [10.062, 8.755, 16.916], [2.838, 9.448, 14.338], [6.965, 6.523, 6.74], [8.999, 9.902, 9.57], [4.82, 5.212, 9.307], [1.158, 6.349, 9.372], [5.476, 10.496, 8.341], [8.106, 6.63, 9.15], [4.266, 1.364, 6.379], [8.49, 2.088, 6.748], [3.159, 6.142, 5.723], [2.283, 10.496, 5.407], [5.07, 0.465, 9.855], [0.724, 4.749, 11.402], [1.574, 2.816, 9.845], [5.117, 6.797, 9.685], [9.384, 10.019, 6.368], [2.674, 8.983, 5.921], [4.204, 9.258, 6.498], [2.622, 1.268, 6.391], [8.585, 3.684, 6.404], [8.774, 4.814, 7.585], [2.877, 6.382, 7.31], [2.399, 1.485, 9.463], [6.706, 0.15, 6.171], [2.934, 7.616, 5.039], [1.292, 8.655, 6.752], [1.384, 2.093, 16.502], [8.154, 0.487, 6.899], [1.854, 2.555, 5.812], [8.119, 8.839, 10.398], [3.264, 4.783, 9.238], [8.161, 0.723, 17.806], [6.377, 0.896, 10.721], [9.471, 7.399, 6.971], [2.238, 0.789, 16.734], [7.084, 4.106, 5.813], [7.209, 6.672, 11.568], [9.408, 1.701, 11.506], [3.229, 1.355, 12.534], [2.153, 8.234, 15.119], [10.009, 3.853, 5.558], [5.543, 4.683, 7.961], [2.267, 9.567, 12.829], [9.821, 6.958, 11.167], [8.359, 7.262, 10.593], [4.475, 9.486, 14.119], [2.927, 10.524, 11.688], [2.164, 1.002, 7.951], [5.636, 6.386, 11.22], [2.068, 5.464, 8.373], [9.41, 2.966, 10.428], [4.014, 1.723, 9.655], [5.398, 4.765, 10.806], [8.352, 6.4, 7.603], [6.032, 5.204, 6.487], [10.206, 9.215, 8.744], [9.632, 4.028, 22.561], [2.126, 10.888, 21.942], [10.344, 2.524, 20.622], [6.341, 7.592, 14.982], [3.101, 9.207, 20.438], [8.103, 4.019, 17.969], [3.568, 9.288, 22.39], [8.021, 5.006, 20.561], [0.352, 9.315, 19.995], [6.202, 7.514, 17.018], [10.21, 9.372, 24.205], [6.183, 4.35, 21.41], [2.156, 2.293, 23.867], [3.337, 2.252, 22.204], [8.99, 2.344, 18.823], [5.19, 6.344, 21.35], [4.727, 4.518, 15.326], [4.386, 4.07, 22.356], [8.943, 2.109, 22.356], [0.859, 0.746, 20.384], [7.284, 8.904, 18.074], [7.067, 5.444, 23.101], [6.286, 0.781, 21.295], [5.001, 9.292, 16.992], [10.022, 7.722, 22.319], [7.469, 8.435, 24.132], [6.194, 7.308, 23.18], [2.44, 2.312, 20.244], [10.137, 10.863, 22.065], [1.761, 4.244, 22.067], [2.237, 9.34, 24.02], [7.006, 2.834, 22.38], [6.705, 4.256, 15.306], [0.883, 7.614, 23.78], [1.98, 7.504, 22.082], [4.993, 2.263, 20.696], [6.481, 8.327, 20.132], [0.81, 6.173, 16.73], [2.149, 5.719, 24.09], [4.236, 2.643, 18.902], [2.79, 4.178, 18.269], [4.807, 7.726, 18.882], [9.239, 9.504, 18.58], [10.394, 0.837, 18.636], [8.976, 5.932, 22.321], [2.606, 5.82, 20.304], [1.261, 4.124, 20.013], [2.562, 4.704, 15.239], [0.988, 7.425, 20.185], [3.28, 5.865, 22.381], [0.768, 4.077, 23.761], [4.789, 5.938, 16.879], [8.639, 9.231, 22.727], [10.152, 2.111, 24.048], [3.605, 9.353, 18.521], [10.555, 5.668, 20.639], [9.518, 7.349, 19.134], [7.636, 11.025, 22.724], [4.031, 5.86, 18.841], [10.173, 5.902, 24.102], [9.811, 4.087, 15.612], [5.653, 9.08, 21.943], [7.657, 7.525, 21.703], [6.843, 6.601, 18.978], [4.198, 7.455, 23.442], [4.564, 0.712, 22.628], [10.608, 3.824, 18.402], [4.919, 7.283, 12.347], [1.049, 4.131, 16.549], [5.838, 1.959, 18.01], [8.025, 9.641, 20.478], [0.944, 10.961, 23.654], [5.836, 8.387, 13.493], [4.38, 2.585, 15.567], [8.44, 5.834, 18.9], [3.947, 3.227, 12.546], [8.042, 6.339, 16.84], [4.901, 1.026, 14.805], [3.368, 1.009, 17.922], [6.361, 10.774, 17.608], [1.123, 7.921, 16.753], [5.516, 10.233, 19.497], [2.18, 5.943, 13.657], [1.894, 9.8, 17.314], [1.879, 6.961, 11.938], [4.637, 4.916, 13.413], [2.182, 7.601, 18.429], [5.75, 1.524, 13.255], [6.29, 11.082, 15.74], [6.898, 9.695, 12.784], [2.869, 10.861, 15.232], [7.886, 1.818, 20.332], [8.182, 4.641, 16.206], [5.196, 4.411, 19.429]]}, "run_times": ["melt and quench of 2 cells with the learned potential PET-MAD, 64 runs (166 atoms): 3,304 to 5,383 s each on 4 vCPUs (AMD EPYC, Intel Xeon).", "r²SCAN relaxation, 123 runs (166 atoms): 114 to 1,283 s each on 16 vCPUs (AMD EPYC, Intel Xeon).", "HSE06 single point, 4 runs (166 atoms): 434 to 530 s each on 16 vCPUs (AMD EPYC)."]}